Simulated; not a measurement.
{"formula": "AmPt6B2", "space_group": "P6/mmm", "property": "plasma frequency and Fermi velocity", "method": {"name": "r²SCAN", "program": "The DFT code and BoltzTraP2 26.3.1", "known_error": "In our tests on 28 metals, its plasma frequencies missed the measured ones by 13% in the median and were mostly too high, most of all in the magnets Fe and FeSn, at 1.7 and 2.6 times the measured."}, "notes": ["BoltzTraP2 interpolated the bands from 5610 irreducible k-points. The sums over the Fermi surface are at 300 K, without spin–orbit coupling, averaged over magnetic domains. The plasma frequency is Drude's, unscreened. All electrons are taken to have one mean free path λ, which isn't calculated. Correlations that make electrons heavier are left out.", "In reality an actinide's 5f bands are much changed by spin–orbit coupling and by correlation, which are left out, so these figures are only a rough guide wherever those bands reach the Fermi level.", "These are the figures of the magnetic order that is given, and can change much with that order.", "The remaining notes are on the crystal's structure and ground state.", "Nearly all the compounds of Am from which the hull is built are copies of like elements' compounds, so a missing competing phase is likelier than usual.", "A partly filled 5f shell has several states in r²SCAN, and a calculation can end in one that is up to 0.1 eV per atom above the lowest, with another gap and another ranking of the magnetic orders. In our tests, r²SCAN's volumes for metals with moments on americium ran from 4 to 15% too large. In our tests against measurement, r²SCAN bound trivalent americium too weakly, by about 0.8 eV for each Am atom, and tetravalent by 0.4. So it can make americium divalent where it really isn't.", "The ground state's moments on americium are the spins alone, without the orbital moments that spin–orbit coupling brings. In trivalent americium, the usual kind, the orbital moment cancels the spin, so americium may really have no moment.", "DFT can miss strong correlation in the 5f bands of americium, so the real states at the Fermi level may be quite different.", "r²SCAN can give a metal moments that are too large, or that the real one lacks, and can choose the wrong order."], "structure": {"cell": {"a": 5.596, "c": 5.52}, "sites": [["Am", "1a", 0, 0, 0], ["Pt", "6i", 0.5, 0, 0.2464], ["B", "2d", "1/3", "2/3", 0.5]], "relaxed_in": "r²SCAN", "starting_structure": "a guess, made by putting other elements into another crystal's structure, with its cell estimated from like compounds, by learned potentials and a fit to DFT's volumes"}, "values": {"plasma_frequency_eV": 3.72, "rms_fermi_velocity_1e5_m_per_s": 3.77, "resistivity_times_mean_free_path_1e-16_ohm_m2": 16.7, "lowest_plasma_frequency_eV": 3.2, "highest_plasma_frequency_eV": 4.6, "resistivity_times_mean_free_path_along_best_axis_1e-16_ohm_m2": 12.2, "resistivity_times_mean_free_path_along_worst_axis_1e-16_ohm_m2": 20.5}, "ground_state": {"method": "r²SCAN", "program": "dft", "energy_above_hull_meV_per_atom": 0, "magnetic_order": "antiferromagnetic"}, "notes_on_the_results": {"notes": ["The plasma frequency is 3.20 eV in the ab plane and 4.60 along c, with a root mean square of 3.72. On their own k-mesh, these sums have 0.62 states per eV and atom at the Fermi level.", "The resistivity times λ is 20.5 × 10⁻¹⁶ Ω m² in the ab plane and 12.2 along c, with a harmonic mean of 16.7."]}, "run_times": {"this_property": ["r²SCAN single point with band energies, 43 runs (18 atoms, 294 k-points, spin-polarised): from 71 s (bands at 60 k-points) to 2.6 min (bands at 270 k-points) on 16 vCPUs (AMD EPYC), summing to 81 min.", "BoltzTraP2, band interpolation and Boltzmann transport, 5 runs (18 atoms, 28 bands): from 11 s (60 irreducible k-points) to 41 s (2,100 irreducible k-points) on 4 vCPUs (Intel Xeon), summing to 96 s.", "BoltzTraP2, band interpolation and Boltzmann transport (18 atoms, 28 bands, 5,610 irreducible k-points): 1.8 min on 32 vCPUs (Intel Xeon).", "Together these used 23 vCPU-hours."]}}